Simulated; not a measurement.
{"material": "amorphous Si₀.₆In₀.₄O₁.₈ on 4H-SiC", "family": "amorphous insulators on GaN and silicon carbide", "design": {"channel": "4H-SiC", "host": "Si", "guest": "In", "share": 0.4, "nitrogen": 0}, "what": "one cell of amorphous Si₀.₆In₀.₄O₁.₈", "formula": "In16O72Si24", "method": "Quenched from the melt with the learned potential PET-MAD, which also gave the vibrations, and relaxed with its cell in r²SCAN (our DFT code). The gap with vibrations is from one snapshot, so its difference from the gap at rest is noisy. A gap is at Γ. It passes over one filled level for every 20 anions, and up to as many empty ones that are spread over fewer than ten atoms. The optical permittivity is from r²SCAN in VASP.", "check_against_measurements": {"summary": "Barriers for holes were compared with 18 photoemission values from three groups, mostly of simple oxides on GaN. A change of insulator within one group's values was 0.63 eV off, against 1.03 eV for predicting no change, but among the metal oxides alone it was hardly better than predicting no change. Barriers for electrons failed the same check (1.6 eV off, no better than no change), and oxynitrides, the interface's own dipole and the other properties are unchecked.", "properties": {"barrier for holes": {"bar": "missed, with an error in a change of 0.63 eV, where 0.5 was allowed and predicting no change gives 1.03", "least_change_taken_as_resolved": "0.65 eV"}}, "failed": {"barrier for electrons": "an error in a change of 1.63 eV, against a bar of 0.50 and 1.60 for predicting no change"}}, "known_limit": "Against 12 measured cases on GaN and SiC, ten of this method's conduction edges were within about 0.8 eV, as often high as low. MgO's was about 3 eV too low, and that of an oxide of Al and Ti 1.5 eV too high. So a change in the barrier for electrons between insulators was no better than predicting none.", "caveats": ["By our own rule, a cell is partly crystallised if its cations' strongest Bragg peak is over half a perfect crystal's. Glassy ones have 0.15 to 0.4 of it, and some lie between.", "The hybrid's gaps of these glasses can miss those of real films by about 2 eV either way. Silica's is 9.9 eV against a measured 8.9 (Afanas'ev and Stesmans, 2000), and MgO's barriers on GaN are 2.3 eV for holes and 0.1 for electrons, against a measured 1.2 and 2.8 (Supardan and colleagues, 2019)."], "quench_ps": 14.4, "partly_crystallised": false, "density_g_cm3": 3.875, "optical_permittivity_zz": 2.809, "gap_ev": {"r2scan": 3.0, "hse06": 4.141, "dielectric_dependent_pbe0": 5.964, "dielectric_dependent_pbe0_with_vibrations": 5.777}, "cations": {"In": {"anions_around": 5.062, "median_bond_angstrom": 2.133}, "Si": {"anions_around": 4.0, "median_bond_angstrom": 1.624}}, "largest_force_left_ev_angstrom": 0.053, "structure_from_learned_potential": {"lattice_angstrom": [[11.665, 0.0, 0.0], [0.0, 11.665, 0.0], [0.0, 0.0, 11.665]], "sites_fractional": [["In", 0.1129, 0.3183, 0.1522], ["O", 0.0093, 0.1031, 0.6898], ["Si", 0.9716, 0.541, 0.8934], ["O", 0.0332, 0.4327, 0.5214], ["Si", 0.0117, 0.3285, 0.4297], ["In", 0.5428, 0.8924, 0.4008], ["In", 0.3224, 0.5356, 0.0825], ["O", 0.9759, 0.2254, 0.1063], ["O", 0.5173, 0.5419, 0.4827], ["O", 0.2634, 0.4869, 0.7085], ["O", 0.6628, 0.2805, 0.4733], ["Si", 0.5892, 0.4346, 0.107], ["Si", 0.891, 0.0496, 0.6465], ["O", 0.9354, 0.6195, 0.3016], ["O", 0.9037, 0.4474, 0.8132], ["O", 0.0826, 0.2115, 0.4634], ["O", 0.033, 0.6376, 0.6021], ["Si", 0.866, 0.1628, 0.0643], ["O", 0.6439, 0.4616, 0.9831], ["In", 0.4961, 0.1743, 0.7592], ["O", 0.3238, 0.4723, 0.9137], ["O", 0.2132, 0.0805, 0.5939], ["In", 0.3631, 0.6233, 0.7939], ["Si", 0.6778, 0.7649, 0.1994], ["O", 0.4179, 0.6832, 0.9651], ["O", 0.5198, 0.8736, 0.9949], ["O", 0.1598, 0.4885, 0.1248], ["O", 0.3546, 0.0493, 0.1756], ["O", 0.4727, 0.4945, 0.1468], ["O", 0.8792, 0.2893, 0.4467], ["Si", 0.3283, 0.0052, 0.3018], ["Si", 0.2165, 0.4357, 0.8303], ["O", 0.5836, 0.0934, 0.0174], ["O", 0.1687, 0.9356, 0.0065], ["O", 0.8622, 0.9515, 0.3366], ["Si", 0.8233, 0.6433, 0.3752], ["In", 0.6344, 0.4434, 0.384], ["O", 0.7968, 0.8272, 0.159], ["Si", 0.8513, 0.9775, 0.8931], ["O", 0.4586, 0.297, 0.6335], ["O", 0.8158, 0.0617, 0.1481], ["O", 0.7077, 0.6707, 0.298], ["Si", 0.1981, 0.1395, 0.4695], ["In", 0.6367, 0.9394, 0.6641], ["O", 0.8414, 0.7578, 0.455], ["O", 0.6218, 0.707, 0.8733], ["In", 0.2633, 0.7925, 0.9947], ["Si", 0.2894, 0.7306, 0.2851], ["Si", 0.5471, 0.7353, 0.9839], ["Si", 0.2396, 0.1911, 0.889], ["O", 0.295, 0.7049, 0.1479], ["In", 0.3789, 0.1999, 0.0979], ["O", 0.9093, 0.9493, 0.5535], ["O", 0.7884, 0.3615, 0.6464], ["Si", 0.4358, 0.6583, 0.4738], ["Si", 0.7831, 0.2694, 0.5442], ["In", 0.7301, 0.4161, 0.8318], ["O", 0.1728, 0.6782, 0.3368], ["Si", 0.5991, 0.9752, 0.9453], ["O", 0.1966, 0.3003, 0.815], ["O", 0.8234, 0.9842, 0.7538], ["O", 0.7857, 0.5367, 0.4587], ["O", 0.6165, 0.6958, 0.0956], ["O", 0.308, 0.2254, 0.4495], ["O", 0.1137, 0.9035, 0.6969], ["O", 0.9548, 0.8938, 0.9285], ["O", 0.4878, 0.7785, 0.5162], ["O", 0.4725, 0.3293, 0.3653], ["O", 0.629, 0.2564, 0.8588], ["O", 0.2808, 0.4406, 0.4275], ["O", 0.3805, 0.1811, 0.897], ["O", 0.0479, 0.3715, 0.3062], ["O", 0.2345, 0.7321, 0.829], ["O", 0.1068, 0.5043, 0.8728], ["Si", 0.6336, 0.6626, 0.7406], ["O", 0.6728, 0.4275, 0.2158], ["O", 0.6701, 0.7727, 0.6688], ["Si", 0.0465, 0.8768, 0.0357], ["Si", 0.6305, 0.2237, 0.9958], ["O", 0.7298, 0.564, 0.727], ["O", 0.5619, 0.005, 0.8156], ["O", 0.7979, 0.1412, 0.6008], ["O", 0.3147, 0.8667, 0.3035], ["O", 0.731, 0.9331, 0.9462], ["O", 0.9934, 0.9298, 0.1522], ["O", 0.5107, 0.5975, 0.7124], ["O", 0.2112, 0.0518, 0.3629], ["O", 0.6956, 0.9359, 0.4882], ["O", 0.5944, 0.8644, 0.2424], ["O", 0.2131, 0.2183, 0.0242], ["In", 0.8914, 0.5161, 0.6268], ["Si", 0.1336, 0.0367, 0.7015], ["O", 0.0783, 0.7421, 0.0531], ["O", 0.7562, 0.2483, 0.0446], ["O", 0.3223, 0.6265, 0.5514], ["O", 0.5367, 0.293, 0.0767], ["In", 0.0772, 0.7412, 0.7395], ["O", 0.8818, 0.1048, 0.9363], ["In", 0.391, 0.4501, 0.5845], ["In", 0.1491, 0.5718, 0.4788], ["Si", 0.3331, 0.3335, 0.3573], ["In", 0.0249, 0.6036, 0.1559], ["O", 0.9341, 0.5299, 0.0244], ["O", 0.4407, 0.0372, 0.3853], ["O", 0.9546, 0.665, 0.834], ["O", 0.1925, 0.0815, 0.8196], ["In", 0.5015, 0.1916, 0.484], ["O", 0.2904, 0.3032, 0.2283], ["O", 0.5355, 0.076, 0.6124], ["Si", 0.8267, 0.8944, 0.4567], ["Si", 0.8642, 0.9426, 0.1995], ["O", 0.4025, 0.669, 0.3388]]}, "structure_after_r2scan": {"lattice_angstrom": [[11.564, -0.269, 0.101], [-0.269, 11.73, -0.079], [0.101, -0.079, 11.579]], "sites_fractional": [["In", 0.1129, 0.3246, 0.1562], ["O", 0.0068, 0.1142, 0.6858], ["Si", 0.9734, 0.5352, 0.8958], ["O", 0.0344, 0.4311, 0.5313], ["Si", 0.0139, 0.33, 0.4342], ["In", 0.5372, 0.903, 0.385], ["In", 0.3288, 0.5385, 0.0724], ["O", 0.9756, 0.2219, 0.1196], ["O", 0.5235, 0.559, 0.4858], ["O", 0.2592, 0.4814, 0.6963], ["O", 0.6632, 0.2763, 0.4687], ["Si", 0.5895, 0.4275, 0.1059], ["Si", 0.8859, 0.0544, 0.6467], ["O", 0.9345, 0.6354, 0.2993], ["O", 0.9021, 0.4431, 0.8132], ["O", 0.0849, 0.2157, 0.4604], ["O", 0.0356, 0.6404, 0.6085], ["Si", 0.8681, 0.1573, 0.0661], ["O", 0.6451, 0.4554, 0.981], ["In", 0.4957, 0.1648, 0.7583], ["O", 0.3237, 0.4737, 0.9022], ["O", 0.2115, 0.0876, 0.5953], ["In", 0.349, 0.6311, 0.779], ["Si", 0.6783, 0.759, 0.1967], ["O", 0.4131, 0.6775, 0.9605], ["O", 0.5203, 0.8645, 0.9916], ["O", 0.1649, 0.4928, 0.1253], ["O", 0.3466, 0.0516, 0.1706], ["O", 0.4667, 0.476, 0.1424], ["O", 0.8807, 0.2838, 0.4481], ["Si", 0.3247, 0.0095, 0.2992], ["Si", 0.215, 0.4323, 0.8224], ["O", 0.5843, 0.0839, 0.0118], ["O", 0.1783, 0.9367, 0.0051], ["O", 0.8573, 0.946, 0.3302], ["Si", 0.8222, 0.6504, 0.3768], ["In", 0.6379, 0.4465, 0.3852], ["O", 0.8002, 0.8183, 0.1492], ["Si", 0.8587, 0.9727, 0.891], ["O", 0.4677, 0.2971, 0.639], ["O", 0.811, 0.0538, 0.1452], ["O", 0.7049, 0.6724, 0.3006], ["Si", 0.1967, 0.1434, 0.4706], ["In", 0.5973, 0.9166, 0.6462], ["O", 0.8376, 0.7626, 0.4613], ["O", 0.625, 0.6962, 0.8761], ["In", 0.2696, 0.7947, 0.9998], ["Si", 0.2949, 0.7323, 0.2904], ["Si", 0.5455, 0.7279, 0.9835], ["Si", 0.2365, 0.1932, 0.8889], ["O", 0.3029, 0.706, 0.1522], ["In", 0.3732, 0.2057, 0.1001], ["O", 0.9069, 0.9636, 0.5443], ["O", 0.7829, 0.3616, 0.6441], ["Si", 0.4422, 0.6715, 0.4831], ["Si", 0.7798, 0.2653, 0.5443], ["In", 0.7266, 0.4099, 0.8272], ["O", 0.1808, 0.6726, 0.3468], ["Si", 0.6022, 0.967, 0.9385], ["O", 0.1944, 0.2968, 0.8116], ["O", 0.8321, 0.9792, 0.754], ["O", 0.7873, 0.5394, 0.4573], ["O", 0.6073, 0.6872, 0.0978], ["O", 0.3104, 0.2306, 0.4523], ["O", 0.0987, 0.9109, 0.6921], ["O", 0.9613, 0.8898, 0.925], ["O", 0.4893, 0.8003, 0.5218], ["O", 0.4765, 0.3402, 0.3716], ["O", 0.631, 0.2472, 0.8579], ["O", 0.2899, 0.4472, 0.4389], ["O", 0.3775, 0.1814, 0.8961], ["O", 0.0512, 0.3817, 0.3125], ["O", 0.2341, 0.7454, 0.8273], ["O", 0.1081, 0.5026, 0.8668], ["Si", 0.6329, 0.6533, 0.7419], ["O", 0.6733, 0.4306, 0.2143], ["O", 0.6643, 0.7648, 0.6697], ["Si", 0.052, 0.8782, 0.0339], ["Si", 0.6339, 0.2143, 0.9951], ["O", 0.7284, 0.5591, 0.7246], ["O", 0.5613, 0.9934, 0.8092], ["O", 0.7898, 0.1422, 0.6082], ["O", 0.3173, 0.8708, 0.3065], ["O", 0.7339, 0.9284, 0.9436], ["O", 0.9956, 0.9359, 0.1476], ["O", 0.5056, 0.585, 0.7186], ["O", 0.2092, 0.0525, 0.3653], ["O", 0.6893, 0.935, 0.4839], ["O", 0.6008, 0.8633, 0.2334], ["O", 0.2108, 0.2263, 0.0248], ["In", 0.8928, 0.5164, 0.6289], ["Si", 0.125, 0.0437, 0.701], ["O", 0.0827, 0.7457, 0.0568], ["O", 0.7615, 0.2404, 0.0416], ["O", 0.3292, 0.6416, 0.5659], ["O", 0.5428, 0.2823, 0.0803], ["In", 0.0693, 0.7519, 0.7473], ["O", 0.8946, 0.0989, 0.9391], ["In", 0.4098, 0.4526, 0.5931], ["In", 0.1587, 0.5702, 0.4945], ["Si", 0.3362, 0.3415, 0.3632], ["In", 0.0302, 0.603, 0.1587], ["O", 0.9405, 0.5197, 0.0292], ["O", 0.4425, 0.0476, 0.3746], ["O", 0.9545, 0.6596, 0.8433], ["O", 0.1823, 0.0824, 0.823], ["In", 0.4979, 0.1936, 0.4857], ["O", 0.289, 0.3063, 0.2357], ["O", 0.5158, 0.0675, 0.6075], ["Si", 0.8218, 0.8978, 0.455], ["Si", 0.8631, 0.9384, 0.1929], ["O", 0.4115, 0.6846, 0.3472]]}, "run_times": ["r²SCAN and HSE06 on the channel's crystal in our DFT code (8 atoms): 8 s on 16 vCPUs (Intel Xeon).", "melt, quench and vibrations of the glass with PET-MAD, 6 runs (112 atoms): 920 to 2,417 s each on 4 vCPUs (AMD EPYC, Intel Xeon).", "r²SCAN relaxation of the glass in our DFT code, 6 runs (112 atoms): 175 to 340 s each on 16 vCPUs (AMD EPYC, Intel Xeon).", "levels of the glass in our DFT code, once with HSE06 and twice with dielectric-dependent PBE0, 6 runs (112 atoms): 229 to 602 s each on 16 vCPUs (AMD EPYC, Intel Xeon).", "melt and quench of the insulator on the channel with PET-MAD, 10 runs (292 atoms): 1,297 to 2,616 s each on 16 vCPUs (AMD EPYC).", "r²SCAN relaxation of the stack in our DFT code, 10 runs (388 atoms): 229 to 1,146 s each on 16 vCPUs (AMD EPYC, Intel Xeon)."]}